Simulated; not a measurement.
{"formula": "NdPd3S4", "space_group": "Pm-3n", "property": "optical response and colour of a metal", "method": {"name": "r²SCAN", "program": "our DFT code", "known_error": "In our tests on 21 metals, its reflectance near 633 nm missed the measured one by 4 percentage points in the median, but by 19 to 28 in copper, TiN and AuAl₂, and in an earlier test by 38 in VN."}, "notes": ["The spectrum is that of independent particles, without local fields or spin–orbit coupling. The free electrons' damping isn't calculated, but taken as 0.1 eV. The transitions between bands are smeared by 0.1 eV, and their lifetimes, which would smooth peaks and dips, are left out.", "A reflectance is a flat surface's at normal incidence, and the colour is that of its mirror reflection in daylight. They and ε are means over polarisations. The film is free-standing and has that mean ε, and the sunlight is AM1.5G. The sphere is far smaller than the wavelength, and a value for a range is a mean over photon energy.", "The 4f electrons of Nd are held in the core, so every transition from or to them is missing.", "The lowest plasmon is taken as the first energy at which ε₁ rises through zero with an ε₂ under 2, or under 5 if that zero is sharp. The strongest peak of energy loss can lie far higher. Over 8 eV ε₁ often grazes zero, so the plasmon can be many eV wide, and another zero could have counted. Its energy hasn't been tested against measurement.", "The remaining notes are on the crystal's structure and ground state.", "Nd is calculated as trivalent, with its 4f electrons held in the core, so their moment and levels are left out. Its PAW file is pslibrary's, regenerated with an added f projector that was set by agreement with VASP."], "structure": {"cell": {"a": 6.735}, "sites": [["Nd", "2a", 0, 0, 0], ["Pd", "6c", 0.25, 0, 0.5], ["S", "8e", 0.25, 0.25, 0.25]], "relaxed_in": "r²SCAN", "starting_structure": "a calculated one from the Materials Project"}, "values": {"unscreened_plasma_energy_of_free_electrons_eV": 2.47, "lowest_plasmon_eV": 18.94, "interband_onset_eV": null, "reflectance_percent": {"450 nm": 37, "550 nm": 37, "633 nm": 44, "650 nm": 44}, "permittivity_at_633_nm": {"ε1": 8.4, "ε2": 16}, "interband_ε2": {"0.5 eV": 23, "0.75 eV": 7.0, "1 eV": 2.7, "1.25 eV": 5.6, "1.5 eV": 6.3, "2 eV": 15, "3 eV": 9.1, "5 eV": 8.2}, "colour_CIELAB": {"L*": 69, "a*": 4, "b*": 2, "C*": 5}, "sunlight_absorbed_by_an_opaque_piece_percent": 62, "daylight_through_a_10_nm_film_percent": 36, "absorption_of_a_small_sphere_in_water_um2_per_um3": {"400 to 700 nm": 15, "700 to 1350 nm": 4.2}, "mean_interband_ε2_from_800_to_2500_nm": 7.5}, "ground_state": {"method": "r²SCAN", "program": "our DFT code", "energy_above_hull_meV_per_atom": 0, "magnetic_order_without_4f_moments": "none"}, "notes_on_the_results": {"notes": ["The mean ε₁ first rises through zero at 0.89 eV, but with an ε₂ of 4.3 that is too damped to count as a plasmon. With such a loss a zero counts only if its width is under a fifth of its energy, and this one's width is 0.19 eV, which depends on the assumed damping. The lowest zero that is sharp, or has little loss, is the plasmon at 18.94 eV.", "Up to 8 eV, the mean ε₂ of the transitions between bands has local peaks of 16 at 2.0 eV and 11 at 4.6 eV. It is already over 1 at 0.3 eV, the lowest energy that is looked at, so no onset is given. A clear window, in which it stays under 1 just above the plasmon, is looked for only where the plasmon lies under 5 eV.", "Between 0.5 and 5 eV, a small sphere of it in water absorbs with its most prominent peak at 0.84 eV, where its cross-section for each volume is 16 μm² per μm³ and ε is −2.2 + 5.2i. By 5 eV that cross-section has risen further, to 46. The sphere's plasmon needs ε₁ near −3.5 and a small ε₂."]}, "run_times": {"this_property": ["Our DFT code, r²SCAN single point with independent-particle optics (16 atoms, 256 k-points, 129 empty bands): 42 min on 4 vCPUs (AMD EPYC)."]}}